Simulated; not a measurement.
{"material": "amorphous Al₈₀Si₂₀ oxynitride with 50% N", "nominal_atomic_percent": {"Al": 35.09, "N": 28.07, "O": 28.07, "Si": 8.77}, "how_its_cells_were_made": "The learned potential PET-MAD-S 1.6 cooled 6 melts of about 99 atoms (starting temperature 3900 to 4400 K) at 85 to 96 K/ps, with its pressure corrected to DFT's, to 45% of their starting temperature, and then to 300 K in a few ps. VASP, in r²SCAN+rVV10 without spin, then relaxed each glass's atoms and volume at 0 K. Springs kept the hot anions from pairing. So fast a quench leaves more disorder than a real glass has, and the composition may really crystallise or unmix.", "cell": "Number 5 of 6. One cell's values scatter about the glass's.", "atoms_in_the_cell": {"Al": 34, "N": 28, "O": 27, "Si": 9}, "structure": {"method": "A learned potential's quench, last relaxed in r²SCAN+rVV10 by our DFT code.", "cubic_cell_side_angstrom": 10.419, "positions_angstrom": {"Al": [[8.49, 1.42, 9.71], [1.13, 8.22, 10.37], [3.44, 1.9, 8.08], [6.37, 8.91, 8.65], [9.32, 3.86, 4.47], [4.03, 7.75, 9.75], [2.39, 9.36, 7.61], [3.05, 8.48, 4.9], [0.83, 2.39, 6.18], [0.17, 9.88, 5.71], [3.09, 4.36, 6.64], [7.85, 0.5, 6.84], [0.23, 4.93, 10.04], [6.91, 6.17, 8.82], [1.39, 6.89, 8.2], [2.64, 4.94, 0.62], [6.51, 8.44, 5.33], [6.07, 2.02, 4.62], [6.38, 9.81, 2.19], [8.82, 7.89, 7.25], [8.56, 3.6, 7.63], [5.66, 4.32, 6.74], [1.41, 1.87, 0.01], [1.59, 5.92, 3.67], [8.19, 4.38, 0.24], [2.47, 8.22, 2.36], [8.28, 8.65, 10.4], [4.79, 2.4, 1.8], [9.81, 6.89, 1.78], [6.82, 7.24, 2.51], [0.38, 1.44, 3.08], [10.4, 10.41, 8.26], [0.22, 5.35, 6.35], [3.79, 10.34, 0.24]], "N": [[10.13, 0.09, 4.12], [9.85, 3.62, 6.31], [3.06, 1.38, 9.82], [10.35, 5.67, 4.56], [5.55, 3.71, 5.07], [7.75, 0.5, 2.51], [8.54, 7.2, 2.96], [6.4, 9.78, 6.94], [9.19, 2.46, 3.22], [5.47, 7.21, 8.46], [7.94, 7.72, 8.86], [2.8, 8.73, 0.66], [1.38, 6.32, 10.0], [4.6, 8.35, 5.86], [4.81, 0.42, 1.83], [7.86, 4.88, 4.28], [3.49, 2.22, 3.11], [7.94, 7.36, 5.68], [5.78, 5.67, 2.61], [8.01, 2.61, 0.54], [0.98, 9.01, 8.74], [6.69, 5.33, 0.0], [9.23, 9.68, 6.99], [3.62, 0.25, 7.26], [7.67, 1.32, 5.25], [6.36, 2.86, 2.8], [3.05, 7.68, 8.06], [4.93, 0.54, 4.76]], "O": [[4.47, 3.38, 7.66], [6.88, 8.41, 1.12], [2.9, 7.15, 3.8], [1.67, 8.88, 5.91], [2.12, 4.58, 2.48], [10.18, 6.74, 7.34], [2.23, 2.85, 7.06], [9.55, 5.28, 1.01], [4.41, 5.66, 6.57], [9.25, 4.32, 9.12], [7.15, 4.76, 7.59], [2.91, 9.66, 3.49], [1.21, 2.53, 4.33], [0.77, 0.78, 6.8], [1.46, 3.7, 10.38], [1.05, 7.11, 2.34], [1.77, 5.41, 7.18], [6.18, 8.6, 3.56], [4.97, 9.36, 9.73], [9.87, 8.27, 0.64], [8.06, 1.92, 8.02], [1.13, 1.27, 1.59], [7.83, 10.22, 9.71], [4.34, 3.91, 0.93], [4.05, 6.21, 0.43], [2.62, 4.54, 4.85], [10.3, 1.28, 9.48]], "Si": [[8.66, 6.4, 4.42], [2.49, 3.41, 3.67], [3.94, 0.58, 3.37], [5.35, 5.27, 1.0], [8.62, 0.83, 3.96], [4.4, 7.18, 7.19], [6.34, 4.43, 3.72], [4.84, 10.14, 6.29], [7.83, 2.17, 2.13]]}}, "density": {"method": "The volume that VASP's r²SCAN+rVV10 gave after the learned potential's quench.", "known_error": "It was 4% from the measured density (root mean square) in 45 oxide glasses and dense films.", "g_per_cm3": 2.93}, "thermal_conductivity": {"method": "Calculated by the harmonic theory of Allen and Feldman, in r²SCAN+rVV10 without spin, by our plane-wave PAW DFT code. That relaxed the cell's atoms again at its volume, to 0.003 eV/Å, and found its force constants by perturbation theory, at 500 eV and Γ. They were interpolated to 4×4×4 wavevectors, with the long-ranged forces of the Born charges. A mode's diffusivity sums its couplings to the others by the heat flux, and we gave that sum's delta function a Gaussian's standard deviation of 1.7 meV, which is four spacings of the lower half of the modes. The modes have Bose–Einstein statistics, and the structure is frozen at every temperature. Anharmonicity, the long free paths of sound waves, any electrons' heat and a film's interfaces are left out.", "known_error": "It usually reads low, and it failed its check on films. For about 55 bulk oxide glasses at room temperature, it gave a median 0.8 of the measured value, and 0.65 to 1.1 for eight in ten. About a quarter of those were measured as diffusivities, which we multiplied by our own heat capacities. For 19 oxide and nitride films the median was 0.8 too, but that range was 0.5 to 1.6, and it predicted the changes between one laboratory's films no better than assuming none. In–Zn and In–Ga–Zn oxides read 0.45 to 0.75, and no oxide of Hf or Zr could be checked. Other temperatures are nearly unchecked, and the cold values can be much lower still, as Si₃N₄'s was at 100 K.", "cautions": ["Some of these results are doubtful; see the notes after them."], "at_300_k_w_per_m_k": 1.44, "along_x_y_and_z_at_300_k_w_per_m_k": [1.44, 1.48, 1.4], "by_temperature_w_per_m_k": {"100 K": 0.534, "150 K": 0.865, "200 K": 1.12, "250 K": 1.3, "300 K": 1.44, "400 K": 1.61, "500 K": 1.71, "600 K": 1.78}, "notes_on_the_results": {"cautions": ["In this cell, halving or doubling the Gaussian changes the value at 100 K by 14%."]}}, "dielectric_response": {"method": "Perturbation theory in r²SCAN+rVV10 by our DFT code, on a shifted 2×2×2 mesh, with the ions' part from the harmonic modes at Γ. One soft mode can dominate that part in a cell.", "known_error": "These weren't themselves checked against measurements. In 356 oxide cells both constants were a median 2% above those of a method in VASP, whose static constant erred by about 25% against measured oxides. That one was 1.6 to 1.8 times too high for five of nine films with much La or Zr, and only 0.4 to 0.6 of the four highest measured constants, those of Nb₂O₅, SrTa₂O₆, LaLuO₃ and a bismuth borate.", "electronic_dielectric_constant": 3.37, "static_dielectric_constant": 7.71, "mean_born_charges_e": {"Al": 2.67, "N": -2.28, "O": -1.98, "Si": 2.93}}, "run_times": ["r²SCAN+rVV10 relaxation, perturbation theory with a field and Allen–Feldman sums in our DFT code (98 atoms): 326 s on 16 vCPUs (AMD EPYC)."]}